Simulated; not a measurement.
{"formula": "Rb3Cu5O4", "space_group": "P2_1/c", "property": "band gap", "method": {"name": "HSE06, without phonons or spin–orbit coupling, but for the values that name the coupling", "program": "dft", "known_error": "In our tests on 80 compounds of Cu or Ag, HSE06 missed the measured gap by 0.35 eV on average, and was usually too narrow."}, "notes": ["HSE06's band edges were sought on its k-mesh, at points where the ground state's bands lie at or near their edges, and where its own levels pointed to a narrower gap. So a place that symmetry doesn't fix is usually taken from those bands, and is only rough.", "Coordinates of k are in the reciprocal axes of the conventional cell."], "values": {"band_gap_eV": 3.0, "gap_type": "indirect, but nearly direct", "valence_top_at": "near k = (0.17, 0, −0.33)", "conduction_bottom_at": "Γ", "least_direct_gap_eV": 3.01, "least_direct_gap_at": "Γ", "band_gap_with_spin_orbit_eV": 3.0}, "structure": {"cell": {"a": 9.871, "b": 7.352, "c": 14.33, "beta": 106.63}, "sites": [["Rb", "4e", 0.1016, 0.1654, 0.0923], ["Rb", "4e", 0.2714, 0.7154, 0.0821], ["Rb", "4e", 0.3245, 0.0856, 0.8936], ["Cu", "4e", 0.0631, 0.6725, 0.7425], ["Cu", "4e", 0.0655, 0.0807, 0.3779], ["Cu", "4e", 0.2992, 0.5577, 0.8647], ["Cu", "4e", 0.4318, 0.0503, 0.234], ["Cu", "4e", 0.461, 0.198, 0.6208], ["O", "4e", 0.0048, 0.1912, 0.8882], ["O", "4e", 0.1326, 0.6528, 0.8758], ["O", "4e", 0.3934, 0.0719, 0.1029], ["O", "4e", 0.4707, 0.0363, 0.3661]], "relaxed_in": "r²SCAN", "starting_structure": "a calculated one from the Materials Project"}, "ground_state": {"method": "r²SCAN", "program": "dft", "energy_above_hull_meV_per_atom": 0, "band_gap_eV": 1.84, "magnetic_order": "none"}, "notes_on_the_results": {"notes": ["At their nearest, the two edges' k-points lie 0.16 Å⁻¹ apart.", "Spin–orbit coupling doesn't change the gap in r²SCAN on this structure, and so is taken not to change HSE06's."]}, "run_times": {"this_property": ["HSE06 single point with band energies (48 atoms, 8 k-points, bands at 5 k-points): 97 s on 32 vCPUs (AMD EPYC).", "r²SCAN+SOC single point with band energies (48 atoms, 12 k-points, with a search for the band edges over many further k-points): 1.9 min on 16 vCPUs (Intel Xeon).", "Together these used 82 vCPU-minutes.", "Of these, the runs added for a study of the band edges with spin–orbit coupling (methods run: r²SCAN+SOC) used 30 vCPU-minutes.", "A calculation may also rest on runs that weren't added for it."]}}